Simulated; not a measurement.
{"material": "amorphous SiO₂/largely crystalline HfO₂ with an oxide layer of 50% Lu and 50% Ti", "family": "dipole layers between amorphous silica and largely crystalline hafnia", "design": {"dopant": "Lu", "codopant": "Ti", "share": 50}, "added_cations_1e14_per_cm2": {"Lu": 3.63, "Ti": 3.63}, "method": "Learned potentials made this structure. NEP89 quenched the two films, and PET-MAD relaxed them, and then, with every mass set to 25 u, melted the middle of the stack at 5000 K, held it at 3200 K for 4.5 ps, cooled it to 1400 K in 9 ps and then to 100 K, and relaxed it. r²SCAN at 500 eV (PAW, Γ point, dipole correction) then relaxed it for up to 12 steps, towards 0.12 eV/Å. Atoms tagged 0 stayed where the potentials put them, and those tagged 2 moved as one body. The undoped stacks' and crystalline oxides' values were calculated beforehand in the DFT code, with the same PAW files. A threshold shift is the vacuum step of a blank, which is the same stack with a layer of HfO₂, less this stack's.", "check_against_measurements": "This method missed its check: for six elements, differences between mean shifts were 0.32 V off, where 0.25 was allowed and predicting no change gives 0.44. That supports a large change's direction, and not its size. The other quantities are unchecked. No measured shift was compared for Lu. Measured with Ti alone, in other stacks: about +0.25 V for 1 nm of its oxide (Maeng et al., Applied Physics Letters 96, 082905, 2010).", "limits": "There is no silicon channel, gate metal or fixed charge, and the layer was put at the interface by hand. The potentials have no explicit long-range electrostatics. PET-MAD's energies favour large dipoles more than r²SCAN's do, so it probably exaggerates differences between layers. The slab's free faces can set its gap. The melt's height is fixed by an assumed volume for each oxide, which the added thickness mostly repeats.", "note": "This is one small glass. Its step scatters from glass to glass by 0.6 to 1.2 V, depending on the layer, so only the mean of many is a prediction. A state's shares are as the DFT code divides it among the atoms, and another division would give other shares.", "zero_of_the_shifts": "The blank only adds HfO₂ to HfO₂, which should shift nothing, yet its vacuum step lies 0.26 ± 0.05 V from that of the stack with no layer, for an unknown cause. So the zero of these shifts is unsure by about that much, and those from the blank were mostly more negative than the measured ones. This layer's mean shift is negative from the blank and positive from the stack with no layer, so the calculation doesn't show which way it moves a threshold.", "threshold_shift_of_all_cells_V": {"mean": -0.128, "standard_error": 0.069, "cells": 127, "mean_from_the_stack_with_no_layer": 0.135}, "r2SCAN": {"vacuum_step_hafnia_less_silica_eV": -0.37, "slab_gap_eV": 2.374, "highest_filled_state_shares": {"Si": 0.0, "O": 0.9, "Hf": 0.04, "Ti": 0.0, "Lu": 0.06}, "lowest_empty_state_shares": {"Si": 0.02, "O": 0.21, "Hf": 0.0, "Ti": 0.78, "Lu": 0.0}, "threshold_shift_V": -1.425, "largest_force_left_eV_per_angstrom": 0.068, "dopants": {"Lu": {"effective_coordination_number": 5.68, "oxygen_bond_angstrom": 2.248, "share_of_its_oxygens_on_Si": 0.35, "share_of_its_oxygens_on_Hf": 0.7}, "Ti": {"effective_coordination_number": 4.08, "oxygen_bond_angstrom": 1.854, "share_of_its_oxygens_on_Si": 0.59, "share_of_its_oxygens_on_Hf": 0.35}}, "Si_O_Si_bridges": 40, "oxygens_on_one_Si": 16, "O_O_bonds": 0}, "structure_from_the_learned_potentials": {"cell_angstrom": [10.5, 10.5, 29.0], "elements": "Si O O Si O O Si O O O O O O O O O O O Si Si O Si O O O O Si Si O O Si O O Si Si O Si O Si Si O O O O Si Si O O O O O O O Si Si O O O Si Si Si O O Si O O O Si O O O Si O O O O Hf O O O O Hf O O O O Hf O O O O O O Hf O Hf O O Hf O O O O Hf Hf Hf Hf Hf O Hf Hf Hf Hf O Hf Hf Hf O Hf O O O O Hf O Hf O O O O O O O O O O Hf O O Hf O Hf O O O O O Ti O Ti Lu O O O O Ti Lu O O Lu O Ti O O O Lu", "tags": "0010011010001101100100001001101110110010011110000110110111001001011101011112112111121122221212222122122211212111212211221112211122121222112221121111111111111111111111", "positions_angstrom": [[9.808, 4.388, 6.101], [6.827, 3.411, 7.894], [7.067, 0.532, 14.748], [0.954, 9.727, 6.548], [6.502, 7.398, 5.552], [6.569, 7.185, 11.774], [2.976, 4.48, 9.297], [2.878, 5.903, 8.457], [3.714, 3.959, 13.563], [0.759, 0.532, 5.562], [5.803, 4.938, 6.104], [9.678, 7.114, 7.556], [5.91, 1.852, 12.734], [1.873, 10.181, 11.127], [9.866, 4.404, 7.715], [3.195, 8.37, 9.471], [5.05, 7.627, 17.388], [4.779, 7.23, 7.389], [6.358, 0.833, 6.536], [6.161, 8.704, 12.228], [8.28, 4.0, 5.706], [10.03, 7.358, 5.993], [0.396, 3.266, 5.608], [7.738, 0.859, 7.435], [6.512, 4.758, 10.19], [0.888, 8.255, 5.867], [6.811, 3.658, 6.298], [5.767, 1.373, 14.277], [6.637, 8.638, 13.786], [4.859, 0.7, 7.252], [10.466, 4.298, 9.211], [1.641, 7.27, 15.611], [2.821, 2.195, 11.714], [3.263, 0.778, 7.686], [5.917, 3.505, 9.26], [3.176, 4.627, 10.924], [3.914, 7.117, 8.732], [10.159, 9.804, 7.57], [6.722, 1.28, 11.472], [6.037, 6.415, 6.747], [4.265, 3.652, 8.713], [8.299, 1.702, 11.721], [6.156, 2.116, 10.146], [1.524, 3.742, 9.119], [6.579, 6.409, 10.338], [0.844, 1.93, 6.413], [7.196, 6.24, 7.906], [6.655, 10.052, 5.555], [10.175, 5.834, 5.426], [0.478, 1.584, 11.13], [9.449, 3.238, 9.909], [2.39, 1.992, 6.976], [0.005, 5.554, 10.256], [2.089, 1.212, 10.657], [7.415, 8.677, 5.949], [8.028, 7.182, 9.894], [9.096, 0.53, 9.666], [2.929, 1.095, 9.28], [9.21, 0.554, 8.082], [8.287, 7.394, 8.324], [9.441, 1.809, 10.602], [6.299, 2.237, 5.691], [8.869, 8.301, 5.305], [0.209, 6.84, 15.042], [10.222, 1.77, 7.613], [5.556, 5.747, 15.0], [6.632, 10.122, 11.475], [2.796, 3.751, 12.28], [7.6, 8.695, 7.592], [0.003, 6.763, 13.357], [2.43, 9.941, 7.216], [3.322, 9.881, 14.61], [6.375, 0.246, 19.951], [9.284, 9.627, 13.128], [7.848, 2.748, 18.098], [6.288, 8.934, 23.684], [1.449, 1.557, 16.414], [2.958, 7.541, 19.075], [2.789, 8.936, 23.686], [0.595, 7.941, 18.143], [8.039, 0.182, 17.851], [0.847, 1.009, 19.588], [9.432, 0.048, 15.651], [4.534, 6.531, 21.681], [5.771, 2.63, 15.327], [5.11, 6.784, 9.784], [4.532, 2.533, 23.258], [9.786, 6.495, 23.642], [1.036, 9.256, 21.872], [2.786, 3.682, 23.695], [2.694, 0.142, 20.046], [6.283, 1.24, 23.628], [9.679, 10.471, 20.059], [2.786, 10.371, 22.152], [1.028, 1.285, 21.673], [6.288, 10.371, 22.156], [4.532, 1.28, 21.672], [9.599, 7.978, 15.534], [9.787, 10.375, 22.158], [9.788, 8.938, 23.69], [9.781, 5.621, 20.004], [4.537, 9.254, 21.866], [8.036, 1.284, 21.676], [4.538, 7.787, 23.262], [1.193, 6.502, 19.457], [8.208, 1.384, 19.506], [1.033, 2.533, 23.262], [2.925, 3.912, 18.295], [6.281, 3.682, 23.685], [9.613, 9.134, 17.383], [6.451, 9.219, 18.223], [7.883, 6.547, 19.537], [8.039, 7.787, 23.263], [6.242, 5.33, 20.032], [6.284, 5.122, 22.161], [2.785, 5.122, 22.168], [4.686, 6.434, 19.219], [2.931, 5.189, 19.986], [1.037, 7.789, 23.267], [9.784, 1.242, 23.633], [2.441, 10.325, 15.924], [1.884, 2.165, 18.327], [4.748, 10.273, 17.914], [9.786, 5.125, 22.169], [8.039, 6.533, 21.68], [4.472, 4.16, 15.438], [9.952, 2.506, 19.607], [4.415, 2.766, 18.999], [8.037, 4.007, 21.875], [8.04, 9.256, 21.87], [7.264, 8.701, 16.336], [2.786, 6.494, 23.639], [4.541, 8.78, 12.07], [2.782, 1.24, 23.623], [1.035, 4.008, 21.88], [6.289, 6.491, 23.633], [5.772, 7.597, 15.492], [0.524, 0.136, 17.726], [4.531, 4.004, 21.87], [8.034, 2.536, 23.262], [9.783, 3.684, 23.695], [4.462, 0.938, 19.496], [8.408, 8.336, 18.762], [1.032, 6.536, 21.685], [2.281, 9.541, 13.439], [8.13, 5.631, 17.882], [4.371, 0.565, 14.306], [2.933, 8.645, 11.302], [8.796, 3.049, 14.388], [10.378, 3.525, 14.732], [2.718, 8.359, 17.098], [10.242, 2.77, 16.501], [1.143, 5.01, 18.15], [2.074, 7.121, 11.668], [4.276, 5.105, 17.43], [0.74, 5.962, 11.943], [0.563, 0.21, 13.106], [0.956, 1.888, 14.382], [6.105, 7.84, 19.649], [9.581, 4.186, 18.184], [2.818, 3.166, 16.24], [8.368, 9.455, 14.616], [10.356, 5.275, 15.382], [1.258, 4.301, 12.672], [4.069, 8.557, 15.142], [8.15, 1.813, 16.192]]}, "structure_after_r2SCAN": {"cell_angstrom": [10.5, 10.5, 29.0], "elements": "Si O O Si O O Si O O O O O O O O O O O Si Si O Si O O O O Si Si O O Si O O Si Si O Si O Si Si O O O O Si Si O O O O O O O Si Si O O O Si Si Si O O Si O O O Si O O O Si O O O O Hf O O O O Hf O O O O Hf O O O O O O Hf O Hf O O Hf O O O O Hf Hf Hf Hf Hf O Hf Hf Hf Hf O Hf Hf Hf O Hf O O O O Hf O Hf O O O O O O O O O O Hf O O Hf O Hf O O O O O Ti O Ti Lu O O O O Ti Lu O O Lu O Ti O O O Lu", "tags": "0010011010001101100100001001101110110010011110000110110111001001011101011112112111121122221212222122122211212111212211221112211122121222112221121111111111111111111111", "positions_angstrom": [[9.808, 4.388, 6.101], [6.827, 3.411, 7.894], [7.209, 0.438, 14.527], [0.954, 9.727, 6.548], [6.502, 7.398, 5.552], [6.548, 7.131, 11.721], [2.959, 4.467, 9.267], [2.878, 5.903, 8.457], [3.801, 3.878, 13.466], [0.759, 0.532, 5.562], [5.803, 4.938, 6.104], [9.678, 7.114, 7.556], [5.899, 1.774, 12.612], [1.785, 10.108, 11.039], [9.866, 4.404, 7.715], [3.24, 8.397, 9.433], [5.202, 7.432, 17.186], [4.779, 7.23, 7.389], [6.358, 0.833, 6.536], [6.206, 8.682, 12.1], [8.28, 4.0, 5.706], [10.03, 7.358, 5.993], [0.396, 3.266, 5.608], [7.738, 0.859, 7.435], [6.525, 4.701, 10.188], [0.888, 8.255, 5.867], [6.811, 3.658, 6.298], [5.863, 1.248, 14.14], [6.676, 8.598, 13.649], [4.859, 0.7, 7.252], [10.487, 4.28, 9.196], [1.798, 7.177, 15.52], [2.857, 2.105, 11.671], [3.263, 0.778, 7.686], [5.909, 3.479, 9.247], [3.09, 4.58, 10.903], [3.914, 7.117, 8.732], [10.159, 9.804, 7.57], [6.74, 1.227, 11.364], [6.037, 6.415, 6.747], [4.265, 3.652, 8.713], [8.284, 1.694, 11.676], [6.155, 2.058, 10.054], [1.528, 3.71, 9.036], [6.582, 6.349, 10.302], [0.844, 1.93, 6.413], [7.196, 6.24, 7.906], [6.655, 10.052, 5.555], [10.175, 5.834, 5.426], [0.48, 1.577, 11.14], [9.47, 3.231, 9.902], [2.39, 1.992, 6.976], [0.074, 5.544, 10.216], [2.056, 1.145, 10.646], [7.415, 8.677, 5.949], [8.038, 7.149, 9.884], [9.115, 0.525, 9.659], [2.925, 1.07, 9.273], [9.21, 0.554, 8.082], [8.287, 7.394, 8.324], [9.458, 1.804, 10.6], [6.299, 2.237, 5.691], [8.869, 8.301, 5.305], [0.381, 6.738, 14.932], [10.222, 1.77, 7.613], [5.711, 5.598, 14.787], [6.708, 10.07, 11.321], [2.818, 3.64, 12.25], [7.6, 8.695, 7.592], [0.187, 6.716, 13.243], [2.43, 9.941, 7.216], [3.429, 9.731, 14.44], [6.502, 0.023, 19.657], [9.277, 9.376, 12.89], [7.969, 2.571, 17.869], [6.409, 8.69, 23.425], [1.572, 1.451, 16.206], [3.098, 7.356, 18.908], [2.911, 8.692, 23.427], [0.702, 7.819, 18.029], [8.208, 0.013, 17.553], [0.956, 0.808, 19.346], [9.674, -0.03, 15.232], [4.656, 6.287, 21.423], [5.91, 2.487, 15.204], [5.105, 6.696, 9.754], [4.654, 2.289, 22.999], [9.907, 6.251, 23.384], [1.158, 9.012, 21.614], [2.908, 3.438, 23.436], [2.802, -0.082, 19.773], [6.405, 0.996, 23.37], [9.796, 10.245, 19.775], [2.908, 10.127, 21.894], [1.15, 1.041, 21.414], [6.41, 10.127, 21.897], [4.654, 1.036, 21.413], [9.757, 7.869, 15.394], [9.909, 10.131, 21.9], [9.909, 8.694, 23.432], [9.905, 5.41, 19.759], [4.659, 9.01, 21.608], [8.158, 1.04, 21.418], [4.659, 7.543, 23.004], [1.322, 6.321, 19.237], [8.328, 1.186, 19.253], [1.155, 2.289, 23.004], [3.048, 3.733, 18.084], [6.402, 3.438, 23.427], [9.762, 8.972, 17.211], [6.584, 9.01, 18.006], [8.013, 6.339, 19.289], [8.161, 7.543, 23.004], [6.376, 5.11, 19.77], [6.406, 4.878, 21.903], [2.906, 4.878, 21.909], [4.821, 6.238, 19.038], [3.061, 4.977, 19.758], [1.158, 7.545, 23.009], [9.906, 0.998, 23.374], [2.533, 10.206, 15.717], [1.939, 2.045, 18.134], [4.784, 9.989, 17.688], [9.908, 4.881, 21.91], [8.161, 6.289, 21.422], [4.633, 4.038, 15.311], [10.049, 2.297, 19.4], [4.516, 2.523, 18.739], [8.158, 3.763, 21.617], [8.162, 9.012, 21.611], [7.391, 8.541, 16.093], [2.908, 6.25, 23.38], [4.597, 8.83, 11.95], [2.904, 0.996, 23.365], [1.157, 3.764, 21.622], [6.411, 6.247, 23.374], [5.878, 7.445, 15.291], [0.653, -0.012, 17.465], [4.653, 3.76, 21.612], [8.156, 2.292, 23.004], [9.905, 3.44, 23.436], [4.572, 0.711, 19.257], [8.498, 8.145, 18.516], [1.154, 6.292, 21.426], [2.367, 9.428, 13.269], [8.276, 5.442, 17.628], [4.5, 0.401, 14.182], [2.949, 8.647, 11.282], [8.952, 2.964, 14.145], [10.53, 3.445, 14.515], [2.937, 8.311, 16.996], [10.363, 2.643, 16.282], [1.284, 4.86, 17.908], [2.257, 7.036, 11.604], [4.42, 4.931, 17.237], [0.912, 5.888, 11.862], [0.519, 0.034, 13.162], [1.115, 1.82, 14.195], [6.238, 7.647, 19.444], [9.731, 3.998, 17.98], [2.962, 3.008, 16.052], [8.441, 9.327, 14.426], [10.498, 5.178, 15.218], [1.294, 4.197, 12.675], [4.165, 8.401, 14.965], [8.306, 1.716, 15.95]]}, "run_times": ["melt and quench of 2 cells with the learned potential PET-MAD, 64 runs (166 atoms): 2,174 to 5,168 s each on 4 vCPUs (AMD EPYC, Intel Xeon).", "r²SCAN relaxation, 128 runs (166 atoms): 127 to 1,199 s each on 16 vCPUs (AMD EPYC, Intel Xeon).", "HSE06 single point, 3 runs (166 atoms): 508 to 997 s each on 16 vCPUs (AMD EPYC, Intel Xeon)."]}